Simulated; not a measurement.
{"formula": "MgAl2Te4", "space_group": "R-3m", "property": "refractive index and optical absorption", "method": {"name": "r²SCAN+rVV10 by independent particles, moved to HSE06's gap, without excitons, local fields, phonons or spin–orbit coupling", "program": "dft", "known_error": "In our tests on 54 crystals with direct gaps over 1.2 eV, it missed the refractive index measured below the gap by 3% on average, while Abbe numbers were about a quarter too high, and absorption near the edge was often only half the measured."}, "notes": ["Local fields would lower the index and the absorption most for light polarised perpendicular to its layers. In our tests on four layered semiconductors, that index less the one within the layers was 0.2 to 0.6 too high, so a large birefringence may be half the real one, and a small one many times too small or of the wrong sign. If p, d or f levels of Te form a band edge, spin–orbit coupling mixes them, which can brighten a weak or forbidden transition, though not one that parity forbids, and can shrink the spread between polarisations.", "The onsets share the error of HSE06's gap. In our tests on 150 semiconductors to which it gave 1 to 4 eV, HSE06 missed the measured gap by 0.3 eV on average, and was up to about 1 eV too narrow in ionic ones.", "The remaining notes are on the crystal's structure and ground state.", "Without spin–orbit coupling, a narrow gap in r²SCAN+rVV10 of a compound of Sb, Te, Hg or Tl can be too wide as well as too narrow.", "With spin–orbit coupling a gap in r²SCAN+rVV10 is usually too narrow, so it needn't be nearer the real one than the gap without."], "caution": "Some of these results are doubtful; see the notes after them.", "values": {"refractive_index_at_long_wavelengths": 2.66, "electronic_permittivity": 7.09, "refractive_index_at_589_nm": 2.9, "refractive_index_at_589_nm_by_polarisation": {"across c": 2.82, "along c": 3.06}, "birefringence_at_long_wavelengths": 0.142, "birefringence_at_589_nm": 0.245, "abbe_number": null, "onset_of_direct_absorption_at_1_per_μm_eV": 1.82, "onset_above_band_gap_eV": 0.39, "onset_of_direct_absorption_at_10_per_μm_eV": 3.15, "direct_absorption_at_589_nm_per_μm": 1.0, "efficiency_of_an_ideal_solar_cell_0.5_μm_thick_by_direct_absorption_percent": 16.0}, "structure": {"cell": {"a": 4.218, "c": 42.175}, "sites": [["Mg", "3a", 0, 0, 0], ["Al", "6c", 0, 0, 0.237], ["Te", "6c", 0, 0, 0.1243], ["Te", "6c", 0, 0, 0.2966]], "relaxed_in": "r²SCAN+rVV10", "starting_structure": "a calculated one from the Alexandria database"}, "ground_state": {"method": "r²SCAN+rVV10", "program": "dft", "energy_above_hull_meV_per_atom": 32, "magnetic_order": "none"}, "notes_on_the_results": {"notes": ["Every transition is moved up by 0.24 eV, which makes the least direct gap 1.46 eV, as in HSE06. The band gap in HSE06 is 1.43 eV, and without phonons nothing is absorbed between the two.", "The transition across r²SCAN+rVV10's least direct gap, at Γ, is weak: its Kane energy 2|p|²/m is 0.39 eV, as a mean over polarisations (0.59 across c and 0.00 along c). That is summed over the 2 transitions within about 0.03 eV of the lowest. The first transition at that point whose mean Kane energy is 1 eV or more lies 1.06 eV higher.", "Direct absorption that is under 1 per μm, but can still matter in a thick piece, begins at the least direct gap of 1.46 eV.", "Some polarisation reaches 1 per μm at 1.78 eV, and each has done so by 2.53 eV. But they don't all reach it at once until 2.81 eV. By axis, it is first reached at 1.78 eV across c and 2.52 eV along c.", "Up to 8 eV, the mean ε₂, smoothed by 0.1 eV, has a peak of 19 at 4.6 eV.", "Light of 589 nm lies above the direct gap, so the index there is the real part of a complex one, which we haven't tested and which can change fast with the wavelength. The mean index rises by 0.1978 from 656 to 486 nm, for an Abbe number of 9.6, which doesn't count, since the crystal absorbs at or near those wavelengths.", "Sunlight (AM1.5G) offers 31.8 mA/cm² above the band gap of 1.43 eV, of which a film 500 nm thick on a mirror, with no reflection at its front, absorbs 15.6. With only the radiative loss of a perfect absorber with that gap, a film's efficiency would be 16.0%.", "Spin–orbit coupling, which is left out, narrows the least direct gap by 0.29 eV, and may move the onsets by as much. The absorption at 589 nm could then be much stronger.", "The remaining notes are on the crystal's structure and ground state.", "The crystal lies 32 meV per atom above another structure of this formula, one built by analogy with a form of ZnAl₂Te₄, in space group I-4."]}, "run_times": {"this_property": ["HSE06 single point with band energies (7 atoms, 100 k-points, bands at 4 k-points): 19 s on 16 vCPUs (Intel Xeon).", "r²SCAN+rVV10 single point with independent-particle optics (7 atoms, 100 k-points, 79 bands, k·p interpolation between the k-points): 23 s on 4 vCPUs (AMD EPYC).", "r²SCAN+rVV10 single point with independent-particle optics (7 atoms, 100 k-points, 1 k-point for the optics, 12 empty bands): 12 s on 4 vCPUs (AMD EPYC).", "Together these used 7.4 vCPU-minutes."]}}